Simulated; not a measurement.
{"formula": "Ca3NiGa3", "space_group": "C2/m", "property": "relaxed structure and formation energy", "method": {"name": "r²SCAN", "program": "dft", "known_error": "On alloys and other crystals with few anions or none in our tests, it missed measured formation enthalpies by 0.05 eV per atom and volumes by 1.5% on average. Its competing phases and elements may have used any of our builds. Put on one zero, their energies agreed within 0.13 meV per atom in nine of ten, but about one magnetic run in fifty ended in another state."}, "notes": ["A learned potential took the relaxation's first steps, and DFT finished it. No distortion of lower symmetry was looked for, except any that an order of spins or orbitals brings, so the crystal may be unstable against one.", "The hull is built from a list of measured and predicted phases of these elements, in the same method. Most of those were relaxed by a learned potential and then loosely by DFT, which in a few left the potential's cell as it was.", "In our tests the cohesive energies of 22 transition metals missed by 0.4 eV per atom on average, and a compound carries its elements' errors in proportion.", "The states at the Fermi level are averaged over about 0.1 eV.", "A label such as Ca1 counts that element's sites, in the structure's order.", "The formation energy is relative to fcc Ca, ferromagnetic fcc Ni and α-Ga.", "Our list of phases has no other structure of this formula, so none was compared."], "structure": {"cell": {"a": 11.136, "b": 4.157, "c": 14.742, "beta": 109.6}, "sites": [["Ca", "4i", 0.0174, 0, 0.388], ["Ca", "4i", 0.1095, 0, 0.9211], ["Ca", "4i", 0.2485, 0, 0.2363], ["Ni", "4i", 0.2697, 0, 0.6091], ["Ga", "4i", 0.3196, 0, 0.458], ["Ga", "4i", 0.3962, 0, 0.921], ["Ga", "4i", 0.4529, 0, 0.7587]], "relaxed_in": "r²SCAN", "before_relaxation": {"source": "a calculated one from the Alexandria database", "space_group": "C2/m", "cell": {"a": 11.17, "b": 4.176, "c": 14.903, "beta": 109.33}, "sites": [["Ca", "4i", 0.0169, 0, 0.3876], ["Ca", "4i", 0.111, 0, 0.9217], ["Ca", "4i", 0.2476, 0, 0.2359], ["Ni", "4i", 0.2709, 0, 0.611], ["Ga", "4i", 0.3226, 0, 0.4585], ["Ga", "4i", 0.3968, 0, 0.9219], ["Ga", "4i", 0.4564, 0, 0.7598]]}}, "values": {"formation_energy_eV_per_atom": -0.479, "energy_above_hull_meV_per_atom": 36, "cohesive_energy_eV_per_atom": 3.25, "band_gap_eV": 0.0, "states_at_fermi_level_per_eV_per_atom": 0.53, "unenhanced_sommerfeld_coefficient_mJ_per_K2_per_mol_of_atoms": 1.25, "density_g_per_cm3": 4.01, "volume_Å3_per_atom": 22.96, "magnetic_order": "none", "dimensions_of_bonding": 3, "is_polar": false, "nearest_neighbours_Å": {"Ni–Ga": 2.37, "Ga–Ga": 2.67, "Ca–Ga": 3.08}, "neighbours": {"Ca1": "7 Ga at 3.10 to 3.43 Å, 4 Ni (2 at 3.14, 1 at 3.21 and 1 at 3.52 Å) and 3 Ca (1 at 3.45 and 2 at 3.71 Å)", "Ca2": "7 Ga at 3.14 to 3.21 Å and 6 Ca (4 at 3.83, 1 at 3.88 and 1 at 3.89 Å)", "Ca3": "6 Ga at 3.08 to 3.30 Å, 2 Ni at 3.14 Å and 6 Ca at 3.71 to 3.94 Å", "Ni": "4 Ga (2 at 2.37, 1 at 2.45 and 1 at 2.47 Å) and 5 Ca (4 at 3.14 and 1 at 3.21 Å)", "Ga1": "3 Ni (2 at 2.37 and 1 at 2.47 Å), 2 Ga at 3.09 Å and 6 Ca at 3.09 to 3.43 Å", "Ga2": "2 Ga at 2.67 and 2.68 Å (113° apart) and 7 Ca at 3.13 to 3.19 Å", "Ga3": "1 Ni at 2.45 Å, 1 Ga at 2.67 Å (Ni–Ga–Ga 115°) and 7 Ca at 3.08 to 3.30 Å"}, "shortest_distances_of_other_pairs_Å": {"Ni–Ni": 3.73}, "lowest_mixture_of_other_formulas": [{"formula": "Ca8Ga7", "space_group": "P2_13", "share_of_atoms": 0.536, "formation_energy_eV_per_atom": -0.519, "structure_is_by_analogy": true}, {"formula": "Ca3Ni4Ga4", "space_group": "I-43m", "share_of_atoms": 0.393, "formation_energy_eV_per_atom": -0.508, "structure_is_from": "the Materials Project"}, {"formula": "CaGa", "space_group": "Cmcm", "share_of_atoms": 0.071, "formation_energy_eV_per_atom": -0.534, "structure_is_from": "the Materials Project"}], "energy_above_that_mixture_meV_per_atom": 36}, "notes_on_the_results": {"notes": ["The relaxed crystal is itself among the listed phases, one from Alexandria.", "No moments survive from a start with parallel spins."]}, "run_times": {"relaxation_and_ground_state": ["The learned potential PET-OMat, first guess at the structure, which DFT may not use (14 atoms): 10 s on 4 vCPUs (AMD EPYC).", "r²SCAN single point, 2 runs (14 atoms): 26 s (36 k-points, spin-polarised) and 28 s (120 k-points, light settings) on 4 vCPUs (AMD EPYC).", "r²SCAN single point, 2 runs (14 atoms): 16 s (120 k-points, spin-polarised, light settings) and 18 s (288 k-points) on 16 vCPUs (AMD EPYC).", "r²SCAN relaxation (14 atoms, 120 k-points, 6 steps): 19 s on 16 vCPUs (AMD EPYC).", "r²SCAN single point with band energies (14 atoms, 144 k-points, bands at 236 k-points): 32 s on 16 vCPUs (AMD EPYC).", "Together these used 27 vCPU-minutes."]}}